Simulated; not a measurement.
{"formula": "Ga3Ge", "space_group": "P6_3/mmc", "property": "optical response and colour of a metal", "method": {"name": "r²SCAN", "program": "dft", "known_error": "In our tests on 21 metals, its reflectance near 633 nm missed the measured one by 4 percentage points in the median, but by 19 to 28 in copper, TiN and AuAl₂, and in an earlier test by 38 in VN."}, "notes": ["The spectrum is that of independent particles, without local fields or spin–orbit coupling. The free electrons' damping isn't calculated, but taken as 0.1 eV. The transitions between bands are smeared by 0.1 eV, and their lifetimes, which would smooth peaks and dips, are left out.", "A reflectance is a flat surface's at normal incidence, and the colour is that of its mirror reflection in daylight. They and ε are means over polarisations. The film is free-standing and has that mean ε, and the sunlight is AM1.5G. The sphere is far smaller than the wavelength, and a value for a range is a mean over photon energy.", "The lowest plasmon is taken as the first energy at which ε₁ rises through zero with an ε₂ under 2, or under 5 if that zero is sharp. The strongest peak of energy loss can lie far higher. Over 8 eV ε₁ often grazes zero, so the plasmon can be many eV wide, and another zero could have counted. Its energy hasn't been tested against measurement."], "caution": "The crystal's structure or ground state is in some doubt; see the notes after the results.", "values": {"unscreened_plasma_energy_of_free_electrons_eV": 11.23, "least_unscreened_plasma_energy_over_polarisations_eV": 10.98, "polarisation_of_plasmon_and_onset": "none, as they are those of the mean ε", "lowest_plasmon_eV": 14.29, "interband_onset_eV": null, "reflectance_percent": {"450 nm": 93, "550 nm": 94, "633 nm": 93, "650 nm": 93}, "permittivity_at_633_nm": {"ε1": -62, "ε2": 18}, "interband_ε2": {"0.5 eV": 260, "0.75 eV": 134, "1 eV": 80, "1.25 eV": 52, "1.5 eV": 36, "2 eV": 16, "3 eV": 4.6, "5 eV": 1.3}, "plasmonic_quality_−ε1/ε2_at_633_nm": 3.4, "colour_CIELAB": {"L*": 97, "a*": 0, "b*": 0, "C*": 0}, "sunlight_absorbed_by_an_opaque_piece_percent": 7, "daylight_through_a_10_nm_film_percent": 8, "width_of_hyperbolic_range_eV": 0.0, "absorption_of_a_small_sphere_in_water_um2_per_um3": {"400 to 700 nm": 1.8, "700 to 1350 nm": 0.51}, "mean_interband_ε2_from_800_to_2500_nm": 98}, "structure": {"cell": {"a": 5.846, "c": 4.908}, "sites": [["Ga", "6h", 0.8332, 0.6664, 0.25], ["Ge", "2c", "1/3", "2/3", 0.25]], "relaxed_in": "r²SCAN", "starting_structure": "a calculated one from the Alexandria database"}, "ground_state": {"method": "r²SCAN", "program": "dft", "energy_above_hull_meV_per_atom": 261, "magnetic_order": "none"}, "notes_on_the_results": {"notes": ["The free electrons' plasma energy is 11.23 eV (11.4 across c and 11.0 along c). With the transitions between bands, the lowest plasmon lies at 14.29 eV, where the mean ε₁ rises through zero and ε₂, with the free electrons' part, is 0.07.", "The mean ε₂ of the transitions between bands is already over 1 at 0.3 eV, the lowest energy that is looked at, so no onset is given. A clear window, in which it stays under 1 just above the plasmon, is looked for only where the plasmon lies under 5 eV.", "At 633 nm, depending on the polarisation, it reflects 94% across c and 92% along c, a contrast of 2 points.", "The absorption of a small sphere of it in water has no strong, clear peak between 0.5 and 5 eV, but rises to 22 μm² per μm³ by 5 eV. The sphere's plasmon needs ε₁ near −3.5 and a small ε₂.", "The remaining notes are on the crystal's structure and ground state.", "Another structure of this formula, one from the Materials Project in space group Pm-3m, lies 13 meV per atom below the crystal."]}, "run_times": {"this_property": ["r²SCAN single point with independent-particle optics (8 atoms, 576 k-points, 98 bands, k·p interpolation between the k-points): 1.9 min on 4 vCPUs (Intel Xeon)."]}}